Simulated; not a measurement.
{"formula": "PaTi6Sn4", "space_group": "R-3m", "property": "electric field gradients and quadrupole couplings", "method": {"name": "r²SCAN", "program": "dft", "known_error": "In our tests on 74 crystals, none a known magnet or with a U, 83 quadrupole couplings lay typically 10% from the measured ones, but small ones can be far off, and in four salts with nearly degenerate d orbitals Fe's Mössbauer splittings were mostly 1.6 to 3 times too large."}, "notes": ["The gradients are for atoms at rest. Vzz is the tensor's principal value of largest size. A coupling is the size of eQVzz/h, for the isotope's tabulated quadrupole moment Q (Stone, IAEA, INDC(NDS)-0833, 2021). A site's number counts its element's sites in the structure's order.", "Spin–orbit coupling is left out, which can move the gradients at and beside Pa and Sn. In our tests it moved some heavy elements' by next to nothing, and Bi's in Bi₂Se₃ by over half.", "The gradients are those of the magnetic state, whose order, uneven filling of the orbitals or slight distortion can give a site a gradient or an asymmetry that the structure's symmetry forbids. Where it makes a site's atoms differ, the largest is given. An NQR line leaves out the hyperfine field of that order, which would split it.", "The remaining notes are on the crystal's structure and ground state.", "Few compounds of Pa have been made, so a missing competing phase is likelier than usual.", "A partly filled 5f shell has several states in r²SCAN, and a calculation can end in one that is up to 0.1 eV per atom above the lowest, with another gap and another ranking of the magnetic orders. In our tests, r²SCAN's volumes for metals with moments on uranium, plutonium or americium ran from 6% too small to 15% too large.", "The ground state's moments on protactinium are the spins alone, without the orbital moments that spin–orbit coupling brings. The real moments on protactinium, and their order, may be quite different, and in many such metals they vanish.", "DFT can miss strong correlation in the 5f bands of protactinium, so the real states at the Fermi level may be quite different.", "r²SCAN can give a metal moments that are too large, or that the real one lacks, and can choose the wrong order."], "caution": "Some of these results are doubtful; see the notes after them.", "structure": {"cell": {"a": 5.786, "c": 23.007}, "sites": [["Pa", "3a", 0, 0, 0], ["Ti", "18h", 0.1609, 0.8391, 0.4368], ["Sn", "6c", 0, 0, 0.1307], ["Sn", "6c", 0, 0, 0.3319]], "relaxed_in": "r²SCAN", "starting_structure": "a guess, made by putting other elements into another crystal's structure, and relaxing or resizing it with learned potentials"}, "values": {"sites": {"Pa": {"Vzz_1e21_V_per_m2": null}, "Ti": {"Vzz_1e21_V_per_m2": -2.81, "asymmetry": 0.21, "Vzz_axis": "at right angles to c", "isotope": "49Ti", "quadrupole_coupling_size_MHz": 16.8, "highest_NQR_line_MHz": 3.58}, "Sn1": {"Vzz_1e21_V_per_m2": -6.28, "asymmetry": 0.0}, "Sn2": {"Vzz_1e21_V_per_m2": -13.3, "asymmetry": 0.0}}}, "ground_state": {"method": "r²SCAN", "program": "dft", "energy_above_hull_meV_per_atom": 0, "magnetic_order": "ferrimagnetic"}, "notes_on_the_results": {"notes": ["In 10²¹ V/m², Vzz comes out as −18.6 (asymmetry 0.00) at Pa. That isn't given as a value, since the f shell may be partly filled, and this calculation can't be relied on for which of its orbitals are filled.", "At Sn1 and Sn2, a coarser mesh of k-points may change the gradient by up to a quarter, or by 0.04 × 10²¹ V/m² where it is small."]}, "run_times": {"this_property": ["r²SCAN single point with electric field gradients, 2 runs (11 atoms, spin-polarised): 38 s (500 k-points) and 1.8 min (1,323 k-points) on 16 vCPUs (Intel Xeon)."]}}